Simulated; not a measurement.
{"formula": "In8As7P", "space_group": "F-43m", "property": "pair of antisites", "of": {"defect": "As and In on each other's sites", "charge": 0}, "method": {"name": "r²SCAN+rVV10 supercell, relaxed in a fixed cell", "program": "dft", "known_error": "It wasn't checked against measurement; in seven tests a larger cell changed it by up to 0.34 eV, and may change it by more where the two atoms aren't neighbours or leave their sites."}, "notes": ["Two nearby atoms of unlike elements, from among As and In, were exchanged in a supercell of 64 atoms that repeats every 12.1 Å, and all atoms were relaxed in the fixed cell.", "This functional tends to spread electrons that may really be localised, with a distortion and a deep level, and no starting structure was made to localise one.", "Only the neutral defect was calculated, though in a crystal with a gap a charged one may cost less.", "An element's sites are numbered in the order in which the structure lists them."], "caution": "The crystal's structure or ground state is in some doubt; see the notes after the results.", "values": {"energy_to_exchange_two_nearby_atoms_eV": 2.72}, "structure": {"cell": {"a": 12.114}, "sites": [["In", "16e", 0.1251, 0.1251, 0.1251], ["In", "16e", 0.6228, 0.6228, 0.6228], ["As", "4a", 0, 0, 0], ["As", "24g", 0.5004, 0.25, 0.25], ["P", "4b", 0.5, 0.5, 0.5]], "relaxed_in": "r²SCAN+rVV10", "starting_structure": "an ordered model of a disordered alloy, made by putting other elements into a structure from the Materials Project or the Crystallography Open Database and relaxing it with the learned potential PET-OMat"}, "ground_state": {"method": "r²SCAN+rVV10", "program": "dft", "energy_above_hull_meV_per_atom": 2, "magnetic_order": "none"}, "notes_on_the_results": {"notes": ["The cheapest pair is As2–In1 (2.62 Å), whose exchange takes 2.72 eV.", "The mean distance to the atoms that were nearest to each site goes from 2.63 to 2.68 Å with In on As2's site (1 As and 3 In) and from 2.62 to 2.53 Å with As on In1's site (3 As and 1 In).", "The crystal's gap in r²SCAN+rVV10 is 0.23 eV, and the swap leaves 4.0 electrons in the conduction band or near it. Electrons or holes crowd the band of so small a cell, and an estimate of that, 0.21 eV, has been taken off the energy. Even so, the swap's energy can lie 0.5 eV from a lone one's.", "A learned potential (PET-OMat) gave DFT its first guesses, and found no other low minimum by pushing the atoms around this pair, leaving aside any in which it goes back. Also relaxed: As1–In1 (2.63 Å), 0.01 eV higher; As2–In2 (2.64 Å), 0.19 eV higher. A further pair was relaxed only with that potential, which puts As1–In2 (5.03 Å) higher, though it can misrank them.", "The remaining notes are on the crystal's structure and ground state.", "In r²SCAN+rVV10, a gap as narrow as this crystal's is often half the real one, or less."]}, "run_times": {"this_property": ["The learned potential PET-OMat, relaxations of a supercell with an antisite pair (64 atoms, 4 defect positions): 20 s on 16 vCPUs (Intel Xeon).", "r²SCAN+rVV10 relaxation in a fixed cell, 4 runs (64 atoms, 2×2×2 k-mesh): from 46 s (4 steps) to 80 s (5 steps) on 16 vCPUs (AMD EPYC), summing to 4.0 min.", "r²SCAN+rVV10 single point, 8 runs (64 atoms): from 49 s to 77 s (both of those: 2×2×2 k-mesh, spin-polarised) on 16 vCPUs (AMD EPYC), summing to 8.7 min.", "r²SCAN+rVV10 single point, 2 runs (16 atoms): 19 s (32 k-points) and 28 s (108 k-points) on 4 vCPUs (AMD EPYC).", "Together these used 3.5 vCPU-hours.", "Its runs, timed or not, include those on the perfect crystal."]}}